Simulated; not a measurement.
{"material": "amorphous Pr₀.₇Ta₀.₃O₁.₈ on GaN", "family": "amorphous insulators on GaN and silicon carbide", "design": {"channel": "GaN", "host": "Pr", "guest": "Ta", "share": 0.3, "nitrogen": 0}, "what": "one cell of amorphous Pr₀.₇Ta₀.₃O₁.₈", "formula": "Pr24Ta10O61", "method": "Quenched from the melt with the learned potential PET-MAD, which also gave the vibrations, and relaxed with its cell in r²SCAN (our DFT code). The gap with vibrations is from one snapshot, so its difference from the gap at rest is noisy. A gap is at Γ. It passes over one filled level for every 20 anions, and up to as many empty ones that are spread over fewer than ten atoms. The optical permittivity is from r²SCAN in VASP.", "check_against_measurements": {"summary": "Barriers for holes were compared with 18 photoemission values from three groups, mostly of simple oxides on GaN. A change of insulator within one group's values was 0.63 eV off, against 1.03 eV for predicting no change, but among the metal oxides alone it was hardly better than predicting no change. Barriers for electrons failed the same check (1.6 eV off, no better than no change), and oxynitrides, the interface's own dipole and the other properties are unchecked.", "properties": {"barrier for holes": {"bar": "missed, with an error in a change of 0.63 eV, where 0.5 was allowed and predicting no change gives 1.03", "least_change_taken_as_resolved": "0.65 eV"}}, "failed": {"barrier for electrons": "an error in a change of 1.63 eV, against a bar of 0.50 and 1.60 for predicting no change"}}, "known_limit": "Against 12 measured cases on GaN and SiC, ten of this method's conduction edges were within about 0.8 eV, as often high as low. MgO's was about 3 eV too low, and that of an oxide of Al and Ti 1.5 eV too high. So a change in the barrier for electrons between insulators was no better than predicting none. Where our DFT code holds a lanthanide's 4f shell in the core, it uses pslibrary's PAW files with an added f projector. That projector was set by agreement with VASP, so a repeat in VASP isn't wholly independent.", "caveats": ["The learned potential treated Pr as La. DFT has Pr with its 4f shell in the core, so the edges leave out any 4f levels.", "By our own rule, a cell is partly crystallised if its cations' strongest Bragg peak is over half a perfect crystal's. Glassy ones have 0.15 to 0.4 of it, and some lie between.", "The hybrid's gaps of these glasses can miss those of real films by about 2 eV either way. Silica's is 9.9 eV against a measured 8.9 (Afanas'ev and Stesmans, 2000), and MgO's barriers on GaN are 2.3 eV for holes and 0.1 for electrons, against a measured 1.2 and 2.8 (Supardan and colleagues, 2019)."], "quench_ps": 13.8, "partly_crystallised": false, "density_g_cm3": 6.804, "optical_permittivity_zz": 4.055, "gap_ev": {"r2scan": 4.266, "hse06": 5.224, "dielectric_dependent_pbe0": 5.954, "dielectric_dependent_pbe0_with_vibrations": 5.346}, "cations": {"Pr": {"anions_around": 6.958, "median_bond_angstrom": 2.46}, "Ta": {"anions_around": 5.7, "median_bond_angstrom": 1.968}}, "largest_force_left_ev_angstrom": 0.042, "structure_from_learned_potential": {"lattice_angstrom": [[11.557, 0.0, 0.0], [0.0, 11.557, 0.0], [0.0, 0.0, 11.557]], "sites_fractional": [["O", 0.2021, 0.7411, 0.2112], ["Pr", 0.5555, 0.8742, 0.0132], ["O", 0.5583, 0.4723, 0.5716], ["O", 0.0782, 0.5626, 0.2355], ["Pr", 0.6873, 0.4477, 0.7271], ["Pr", 0.4212, 0.3398, 0.6694], ["O", 0.1935, 0.337, 0.6322], ["O", 0.0068, 0.2684, 0.4062], ["O", 0.3462, 0.1507, 0.5914], ["O", 0.1696, 0.2964, 0.2266], ["Pr", 0.2142, 0.9588, 0.9493], ["O", 0.665, 0.2607, 0.0012], ["Ta", 0.9297, 0.658, 0.2991], ["O", 0.7897, 0.0893, 0.8455], ["Ta", 0.4816, 0.6293, 0.2224], ["Pr", 0.6863, 0.4671, 0.3915], ["Pr", 0.9424, 0.993, 0.7249], ["O", 0.135, 0.6797, 0.6513], ["Pr", 0.2038, 0.8528, 0.5724], ["O", 0.1588, 0.4979, 0.8139], ["Ta", 0.6948, 0.7481, 0.7751], ["Pr", 0.8724, 0.8418, 0.0087], ["O", 0.3592, 0.2699, 0.0898], ["O", 0.3416, 0.5599, 0.2727], ["O", 0.3727, 0.7908, 0.6723], ["O", 0.195, 0.7545, 0.9693], ["O", 0.5343, 0.0203, 0.3213], ["O", 0.1932, 0.4981, 0.4634], ["O", 0.4718, 0.6155, 0.0552], ["O", 0.5656, 0.6373, 0.7697], ["Pr", 0.3667, 0.6473, 0.8646], ["O", 0.7771, 0.3726, 0.561], ["O", 0.7076, 0.7425, 0.9447], ["O", 0.3436, 0.9608, 0.4663], ["O", 0.6782, 0.7643, 0.5995], ["O", 0.1528, 0.0526, 0.2655], ["O", 0.4835, 0.7958, 0.2008], ["O", 0.8215, 0.6892, 0.4168], ["Ta", 0.2019, 0.6187, 0.3526], ["Pr", 0.3212, 0.9021, 0.2727], ["Pr", 0.9489, 0.1831, 0.9607], ["Pr", 0.7029, 0.1831, 0.5125], ["O", 0.6054, 0.2419, 0.7349], ["O", 0.3371, 0.538, 0.6633], ["O", 0.532, 0.0691, 0.9079], ["Ta", 0.447, 0.0937, 0.4433], ["O", 0.8934, 0.179, 0.1539], ["Pr", 0.7069, 0.1251, 0.2014], ["Ta", 0.2488, 0.1583, 0.1679], ["O", 0.0055, 0.9736, 0.9279], ["O", 0.5614, 0.6647, 0.371], ["O", 0.3448, 0.1582, 0.3211], ["O", 0.8783, 0.1188, 0.5815], ["O", 0.0198, 0.3678, 0.0063], ["O", 0.8559, 0.8189, 0.7704], ["Pr", 0.9703, 0.352, 0.2205], ["Pr", 0.2063, 0.2794, 0.424], ["O", 0.0551, 0.6916, 0.4119], ["O", 0.3328, 0.0175, 0.111], ["O", 0.9107, 0.7837, 0.2066], ["Pr", 0.9219, 0.6989, 0.5995], ["O", 0.7794, 0.0214, 0.371], ["O", 0.7211, 0.2804, 0.3304], ["O", 0.3064, 0.2103, 0.8068], ["O", 0.9914, 0.6443, 0.0225], ["Pr", 0.9564, 0.5078, 0.8694], ["Ta", 0.2033, 0.1512, 0.6917], ["O", 0.9974, 0.8907, 0.5575], ["O", 0.212, 0.9914, 0.7376], ["O", 0.2401, 0.5327, 0.0345], ["O", 0.0603, 0.1835, 0.7735], ["O", 0.5082, 0.2436, 0.4784], ["Ta", 0.1703, 0.5187, 0.652], ["O", 0.8552, 0.3495, 0.8072], ["Pr", 0.6614, 0.8667, 0.4159], ["O", 0.6148, 0.8876, 0.796], ["Ta", 0.144, 0.6497, 0.0804], ["O", 0.1569, 0.1531, 0.028], ["O", 0.1231, 0.1199, 0.5462], ["O", 0.0012, 0.5009, 0.6391], ["O", 0.7246, 0.962, 0.0803], ["Pr", 0.4497, 0.9661, 0.7255], ["Pr", 0.9594, 0.302, 0.6188], ["Ta", 0.6514, 0.1652, 0.8712], ["Pr", 0.506, 0.3978, 0.0475], ["O", 0.5749, 0.4928, 0.2177], ["Pr", 0.4815, 0.6573, 0.5675], ["O", 0.5663, 0.0158, 0.5462], ["O", 0.8048, 0.6033, 0.7516], ["O", 0.2933, 0.7277, 0.4296], ["O", 0.8514, 0.5189, 0.2619], ["Pr", 0.2239, 0.3412, 0.9471], ["O", 0.4277, 0.4271, 0.87], ["Pr", 0.9815, 0.0524, 0.4033], ["O", 0.3915, 0.859, 0.8993]]}, "structure_after_r2scan": {"lattice_angstrom": [[11.844, 0.33, 0.2], [0.33, 11.171, 0.288], [0.2, 0.288, 11.396]], "sites_fractional": [["O", 0.185, 0.7596, 0.1804], ["Pr", 0.5437, 0.8742, 0.0199], ["O", 0.5687, 0.4638, 0.5921], ["O", 0.0627, 0.5745, 0.2216], ["Pr", 0.6911, 0.4315, 0.7502], ["Pr", 0.4341, 0.3281, 0.6754], ["O", 0.1874, 0.333, 0.6203], ["O", 0.0127, 0.2723, 0.4073], ["O", 0.3598, 0.1378, 0.6015], ["O", 0.1713, 0.3037, 0.2173], ["Pr", 0.2146, 0.9532, 0.9599], ["O", 0.6606, 0.2533, 0.9943], ["Ta", 0.9048, 0.6598, 0.2863], ["O", 0.8087, 0.0831, 0.8433], ["Ta", 0.4798, 0.6194, 0.2283], ["Pr", 0.6862, 0.4634, 0.4028], ["Pr", 0.9597, 0.991, 0.7292], ["O", 0.1336, 0.6868, 0.6389], ["Pr", 0.2157, 0.8694, 0.5844], ["O", 0.1612, 0.4956, 0.806], ["Ta", 0.6975, 0.7482, 0.7781], ["Pr", 0.8574, 0.8544, 0.992], ["O", 0.36, 0.2641, 0.0901], ["O", 0.3322, 0.5847, 0.2775], ["O", 0.3712, 0.7807, 0.6863], ["O", 0.1873, 0.7509, 0.9315], ["O", 0.5548, 0.0338, 0.3163], ["O", 0.18, 0.5058, 0.45], ["O", 0.473, 0.6124, 0.0602], ["O", 0.5709, 0.6427, 0.7813], ["Pr", 0.3699, 0.646, 0.868], ["O", 0.7767, 0.3672, 0.5731], ["O", 0.703, 0.7414, 0.95], ["O", 0.378, 0.9395, 0.4713], ["O", 0.6711, 0.7695, 0.6027], ["O", 0.1612, 0.0501, 0.277], ["O", 0.4901, 0.7943, 0.2093], ["O", 0.807, 0.6776, 0.4199], ["Ta", 0.1756, 0.635, 0.3371], ["Pr", 0.324, 0.8974, 0.2844], ["Pr", 0.9486, 0.1903, 0.9546], ["Pr", 0.7068, 0.1702, 0.5356], ["O", 0.6182, 0.2212, 0.7461], ["O", 0.3365, 0.5265, 0.6398], ["O", 0.5086, 0.0678, 0.9069], ["Ta", 0.4588, 0.0943, 0.443], ["O", 0.9008, 0.1776, 0.1569], ["Pr", 0.7208, 0.1276, 0.2151], ["Ta", 0.2511, 0.1541, 0.1672], ["O", 0.0111, 0.9726, 0.9367], ["O", 0.5566, 0.6501, 0.3794], ["O", 0.3461, 0.1506, 0.325], ["O", 0.8903, 0.1208, 0.5823], ["O", 0.0217, 0.3765, 0.0048], ["O", 0.8605, 0.8159, 0.7705], ["Pr", 0.975, 0.3522, 0.2137], ["Pr", 0.2052, 0.2805, 0.4182], ["O", 0.0231, 0.7005, 0.392], ["O", 0.3363, 0.0099, 0.1105], ["O", 0.8516, 0.7901, 0.1964], ["Pr", 0.9254, 0.7076, 0.5881], ["O", 0.7915, 0.0076, 0.3784], ["O", 0.7269, 0.2703, 0.3488], ["O", 0.2981, 0.2228, 0.8064], ["O", 0.9833, 0.6645, 0.0084], ["Pr", 0.9613, 0.5202, 0.8576], ["Ta", 0.207, 0.1583, 0.693], ["O", 0.0112, 0.8947, 0.5544], ["O", 0.2234, 0.9923, 0.7544], ["O", 0.2403, 0.5362, 0.0339], ["O", 0.0595, 0.1811, 0.7687], ["O", 0.5103, 0.2457, 0.4793], ["Ta", 0.1747, 0.5223, 0.6407], ["O", 0.8699, 0.3513, 0.8155], ["Pr", 0.6625, 0.8611, 0.4128], ["O", 0.6332, 0.9095, 0.798], ["Ta", 0.1347, 0.6599, 0.0611], ["O", 0.1581, 0.154, 0.032], ["O", 0.1444, 0.1057, 0.547], ["O", 0.0046, 0.5103, 0.6374], ["O", 0.6976, 0.005, 0.0375], ["Pr", 0.4543, 0.9641, 0.7297], ["Pr", 0.959, 0.3093, 0.6156], ["Ta", 0.655, 0.1234, 0.8936], ["Pr", 0.5041, 0.3852, 0.051], ["O", 0.5644, 0.4697, 0.2307], ["Pr", 0.4936, 0.6542, 0.5809], ["O", 0.5748, 0.0106, 0.5471], ["O", 0.8014, 0.6013, 0.7486], ["O", 0.2357, 0.7577, 0.4144], ["O", 0.8422, 0.5132, 0.2584], ["Pr", 0.2221, 0.3471, 0.9537], ["O", 0.4399, 0.428, 0.8671], ["Pr", 0.9866, 0.0543, 0.408], ["O", 0.3954, 0.8505, 0.9084]]}, "run_times": ["r²SCAN and HSE06 on the channel's crystal in our DFT code (4 atoms): 11 s on 16 vCPUs (Intel Xeon).", "melt, quench and vibrations of the glass with PET-MAD, 6 runs (95 atoms): 2,023 to 2,176 s each on 4 vCPUs (AMD EPYC).", "r²SCAN relaxation of the glass in our DFT code, 6 runs (95 atoms): 211 to 457 s each on 16 vCPUs (Intel Xeon).", "levels of the glass in our DFT code, once with HSE06 and twice with dielectric-dependent PBE0, 6 runs (95 atoms): 240 to 368 s each on 16 vCPUs (AMD EPYC, Intel Xeon).", "melt and quench of the insulator on the channel with PET-MAD, 10 runs (278 atoms): 973 to 2,701 s each on 16 vCPUs (AMD EPYC).", "r²SCAN relaxation of the stack in our DFT code, 10 runs (368 atoms): 512 to 1,136 s each on 16 vCPUs (Intel Xeon)."]}